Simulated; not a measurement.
{"formula": "La8CoNiRu2", "space_group": "P2/m", "property": "Bader charges", "method": {"name": "r²SCAN, with Bader's analysis of the density", "program": "our DFT code", "known_error": "In our tests on over 100 crystals, our DFT code's and VASP's mean charges of an element differed by 0.01 e in the median, and by about 0.3 e at most, in perchlorates, where our DFT code's match a calculation with all the electrons."}, "notes": ["Sites are numbered by element in the order of the structure's list, and are given only where an element's atoms differ by 0.05 e or more.", "A Bader charge is not an oxidation state: in a salt it's usually smaller, and in an alloy it also counts how the atoms share the space.", "Our own script averages the atoms' charges, and gives any maximum of the density on a bond between two like atoms of a non-metal or metalloid to those atoms.", "Electrons between the atoms, as in an electride, count as an atom's unless the density has a maximum there.", "The remaining notes are on the crystal's structure and ground state.", "r²SCAN puts the magnetic metals Cr, Fe and Co too low in energy beside many of their compounds, so one that has been made can seem unstable, most of all where that element is among its competing phases."], "values": {"mean_charges_e": {"La": 0.93, "Co": -1.75, "Ni": -1.69, "Ru": -1.98}, "charges_of_unlike_sites_e": {"La1": 0.95, "La2": 0.97, "La3": 0.89}, "mean_basin_volumes_Å3": {"La": 31.3, "Co": 29.1, "Ni": 30.7, "Ru": 34.4}}, "structure": {"cell": {"a": 6.702, "b": 8.438, "c": 6.7, "beta": 92.33}, "sites": [["La", "2m", 0.2864, 0, 0.677], ["La", "2n", 0.2915, 0.5, 0.6729], ["La", "4o", 0.215, 0.2435, 0.1684], ["Co", "1a", 0, 0, 0], ["Ni", "1b", 0, 0.5, 0], ["Ru", "2l", 0.5, 0.2501, 0.5]], "relaxed_in": "r²SCAN", "starting_structure": "a calculated one from the Alexandria database"}, "ground_state": {"method": "r²SCAN", "program": "our DFT code", "energy_above_hull_meV_per_atom": 60, "magnetic_order": "none"}, "run_times": {"this_property": ["Our DFT code, r²SCAN single point with Bader charges (12 atoms, 240 k-points): 41 s on 16 vCPUs (AMD EPYC)."]}}